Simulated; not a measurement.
{"formula": "MgAl2O4", "space_group": "Cmcm", "property": "effective masses", "method": {"name": "r²SCAN without spin–orbit coupling or phonons, as the bare bands' conductivity masses, averaged over each edge's carriers at 300 K", "program": "The DFT code and BoltzTraP2 26.3.1", "known_error": "In our tests against HSE06 with spin–orbit coupling, r²SCAN's mean masses were 8% off for the electrons of 12 semiconductors and 13% off for the holes of nine, which were mostly too light."}, "notes": ["A carrier's mass is the harmonic mean over directions.", "The distance to the next band is the least at one k-point, among the states within 0.1 eV of the edge.", "The remaining notes are on the crystal's structure and ground state.", "The gap in r²SCAN is typically 20 to 30% too narrow, by our tests."], "structure": {"cell": {"a": 2.775, "b": 9.17, "c": 9.372}, "sites": [["Mg", "4c", 0, 0.1112, 0.25], ["Al", "8f", 0, 0.3656, 0.0731], ["O", "4a", 0, 0, 0], ["O", "4c", 0, 0.4518, 0.25], ["O", "8f", 0, 0.2698, 0.6101]], "relaxed_in": "r²SCAN", "starting_structure": "a calculated one from the Open Quantum Materials Database"}, "values": {"electron_mass_mₑ": 0.39, "electron_masses_by_direction_mₑ": {"along a": 0.36, "along b": 0.4, "along c": 0.41}, "electron_density_of_states_mass_mₑ": 0.38, "effective_density_of_conduction_states_at_300_K_per_cm3": 6e+18, "conduction_bottom_at": "Γ", "distance_to_the_next_conduction_band_eV": 1.87, "hole_mass_mₑ": 1.9, "hole_masses_by_direction_mₑ": {"along a": 0.73, "along c": 5.2, "along b": 28}, "hole_density_of_states_mass_mₑ": 4.2, "effective_density_of_valence_states_at_300_K_per_cm3": 2.1e+20, "valence_top_at": "Γ", "distance_to_the_next_valence_band_eV": 0.0}, "ground_state": {"method": "r²SCAN", "program": "dft", "energy_above_hull_meV_per_atom": 96, "magnetic_order": "none"}, "notes_on_the_results": {"notes": ["The remaining notes are on the crystal's structure and ground state.", "The crystal lies 96 meV per atom above another structure of this formula, a measured one (COD 9005807) in space group Fd-3m."]}, "run_times": {"this_property": ["r²SCAN single point with band energies, 2 runs (14 atoms, 80 k-points): 5 s (bands at 13 k-points) and 9 s (bands at 96 k-points) on 4 vCPUs.", "r²SCAN single point with band energies, 4 runs (14 atoms, 80 k-points): from 7 s (bands at 280 k-points) to 10 s (bands at 258 k-points) on 16 vCPUs, summing to 32 s.", "BoltzTraP2, band interpolation and Boltzmann transport (14 atoms, 4 bands, 619 irreducible k-points): 35 s on 4 vCPUs (AMD EPYC).", "Together these used 12 vCPU-minutes."]}}